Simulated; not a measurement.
{"formula": "Tl6MnNbS8", "space_group": "P-43m", "property": "refractive index and optical absorption", "method": {"name": "r²SCAN+rVV10 by independent particles, moved to HSE06's gap, without excitons, local fields, phonons or spin–orbit coupling", "program": "dft", "known_error": "Our tests don't cover a spectrum that fails its checks."}, "notes": ["HSE06 can hold up moments and open a false gap in a compound that is really a metal, as many with one d electron or a mixed valence are.", "The remaining notes are on the crystal's structure and ground state.", "The ground state's two gaps alone don't show whether spin–orbit coupling has inverted the bands.", "r²SCAN+rVV10 can choose the wrong magnetic order, or give one to a crystal that really has none."], "caution": "Some of these results are doubtful; see the notes after them.", "structure": {"cell": {"a": 7.557}, "sites": [["Tl", "3c", 0, 0.5, 0.5], ["Tl", "3d", 0.5, 0, 0], ["Mn", "1a", 0, 0, 0], ["Nb", "1b", 0.5, 0.5, 0.5], ["S", "4e", 0.1613, 0.1613, 0.1613], ["S", "4e", 0.6743, 0.6743, 0.6743]], "relaxed_in": "r²SCAN+rVV10", "starting_structure": "a calculated one, made by putting other elements into a structure from the Materials Project or the Crystallography Open Database and relaxing it with the learned potential PET-OMat"}, "values": {"refractive_index_at_589_nm": null, "onset_of_direct_absorption_at_1_per_μm_eV": null}, "ground_state": {"method": "r²SCAN+rVV10", "program": "dft", "energy_above_hull_meV_per_atom": 46, "magnetic_order": "ferromagnetic"}, "notes_on_the_results": {"notes": ["The unshifted direct gap is under 0.15 eV. The dipoles grow as one over that gap, and a shift doesn't shrink them, so the absorption near the edge can be far too high. So none of the figures in these notes is given as a value.", "Optical spectrum by independent particles, in the DFT code with r²SCAN+rVV10, without excitons, local fields, phonons or spin–orbit coupling. Every transition is moved up by 0.34 eV, which makes the least direct gap 0.46 eV, as in HSE06. That is also its band gap. The calculated cell is nearly 2 copies of a smaller one, whose bands it folds together, so the least direct gap here may be an indirect gap of that smaller cell.", "The transition across r²SCAN+rVV10's least direct gap, at Γ in this cell's folded zone, is weak: its Kane energy 2|p|²/m is 0.92 eV, as a mean over polarisations. Both ends of the gap are degenerate there, and the Kane energy is for one state at one end, summed over those at the other. If their numbers differ, that one state is at the end with fewer. The first one at that point whose mean Kane energy is 1 eV or more lies 2.56 eV higher.", "Averaged over polarisations, absorption reaches 1 per μm (10⁴ cm⁻¹) at 0.46 eV, which is at the band gap of 0.46 eV, and 10 per μm at 0.71 eV. At 589 nm (2.10 eV) it is 1.9 per μm.", "Up to 7 eV, the mean ε₂, smoothed by 0.1 eV, has peaks of 8.1 at 0.7 eV, 11 at 3.6 eV and 11 at 4.8 eV.", "With the ions held, the mean permittivity is 12.00 in the static limit, for a long-wave index of 3.46. At 589 nm the refractive index is 3.09. That photon's energy lies above the direct gap, so the index there is the real part of a complex one, and can change fast with the wavelength. The index rises by 0.2373 from 656 to 486 nm, for an Abbe number of 8.8, which doesn't count, since the crystal absorbs at or near those wavelengths.", "Sunlight (AM1.5G) offers 66.8 mA/cm² above the band gap of 0.46 eV, of which a film 500 nm thick on a mirror, with no reflection at its front, absorbs 62.1. With only the radiative loss of a perfect absorber with that gap, the film's efficiency would be 11.8%.", "The shift exceeds the gap that it corrects, so the strength of the absorption near the edge is uncertain. In a magnet one shift for all transitions is crude, and those within an ion's own shell, which colour many such crystals, are missing. With Tl, spin–orbit coupling could lower the edge by anything from almost nothing to about 1.2 eV, and no value from this spectrum is corrected for that. If p, d or f levels of Tl form a band edge, spin–orbit coupling mixes them, which can brighten a weak or forbidden transition, though not one that parity forbids.", "The remaining notes are on the crystal's structure and ground state.", "The gap depends on the magnetic order: on the k-points of the final runs in r²SCAN+rVV10, an order with opposed spins at +7.7 meV per Mn has a gap about 0.9 eV wider than the given order's.", "Calculated moments can open a gap as narrow as this crystal's in one that is really a metal, as r²SCAN's do in TaSe₂, though a real gap may also be wider."]}, "run_times": {"this_property": ["HSE06 single point with band energies, 2 runs (16 atoms, 3×3×3 k-mesh, bands at 3 k-points, spin-polarised): 72 to 95 s each on 16 vCPUs (Intel Xeon).", "HSE06 single point with band energies (16 atoms, 3×3×3 k-mesh, bands at 3 k-points, spin-polarised): 66 s on 32 vCPUs (Intel Xeon).", "PBEsol+U single point, 4 runs (16 atoms, 2×2×2 k-mesh, spin-polarised): 9 to 23 s each on 4 vCPUs (Intel Xeon), summing to 65 s.", "PBEsol+U search for the lowest filling of the orbitals (16 atoms, 2×2×2 k-mesh, spin-polarised, light settings): 20 s on 4 vCPUs (Intel Xeon).", "r²SCAN+rVV10 single point with independent-particle optics (16 atoms, 128 k-points, 166 bands, k·p interpolation between the k-points, spin-polarised): 72 s on 16 vCPUs (Intel Xeon).", "r²SCAN+rVV10 single point with independent-particle optics (16 atoms, 128 k-points, 1 k-point for the optics, 31 empty bands, spin-polarised): 56 s on 16 vCPUs (Intel Xeon).", "Together these used 2.0 vCPU-hours."]}}